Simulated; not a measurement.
{"material": "amorphous SiO₂/largely crystalline HfO₂ with an oxide layer of Ge", "family": "dipole layers between amorphous silica and largely crystalline hafnia", "design": {"dopant": "Ge", "codopant": null, "share": 50}, "added_cations_1e14_per_cm2": {"Ge": 7.26}, "method": "Learned potentials made this structure. NEP89 quenched the two films, and PET-MAD relaxed them, and then, with every mass set to 25 u, melted the middle of the stack at 5000 K, held it at 3200 K for 4.5 ps, cooled it to 1400 K in 9 ps and then to 100 K, and relaxed it. r²SCAN at 500 eV (PAW, Γ point, dipole correction) then relaxed it for up to 12 steps, towards 0.12 eV/Å. Atoms tagged 0 stayed where the potentials put them, and those tagged 2 moved as one body. The undoped stacks' and crystalline oxides' values were calculated beforehand in the DFT code, with the same PAW files. A threshold shift is the vacuum step of a blank, which is the same stack with a layer of HfO₂, less this stack's.", "check_against_measurements": "This method missed its check: for six elements, differences between mean shifts were 0.32 V off, where 0.25 was allowed and predicting no change gives 0.44. That supports a large change's direction, and not its size. The other quantities are unchecked. No measured shift was compared for Ge.", "limits": "There is no silicon channel, gate metal or fixed charge, and the layer was put at the interface by hand. The potentials have no explicit long-range electrostatics. PET-MAD's energies favour large dipoles more than r²SCAN's do, so it probably exaggerates differences between layers. The slab's free faces can set its gap. The melt's height is fixed by an assumed volume for each oxide, which the added thickness mostly repeats.", "note": "This is one small glass. Its step scatters from glass to glass by 0.6 to 1.2 V, depending on the layer, so only the mean of many is a prediction. A state's shares are as the DFT code divides it among the atoms, and another division would give other shares.", "zero_of_the_shifts": "The blank only adds HfO₂ to HfO₂, which should shift nothing, yet its vacuum step lies 0.26 ± 0.05 V from that of the stack with no layer, for an unknown cause. So the zero of these shifts is unsure by about that much, and those from the blank were mostly more negative than the measured ones.", "threshold_shift_of_all_cells_V": {"mean": 0.011, "standard_error": 0.078, "cells": 122, "mean_from_the_stack_with_no_layer": 0.277}, "r2SCAN": {"vacuum_step_hafnia_less_silica_eV": -1.187, "slab_gap_eV": 4.086, "highest_filled_state_shares": {"Si": 0.0, "O": 0.95, "Hf": 0.04, "Ge": 0.0}, "lowest_empty_state_shares": {"Si": 0.01, "O": 0.6, "Hf": 0.15, "Ge": 0.24}, "threshold_shift_V": -0.726, "largest_force_left_eV_per_angstrom": 0.146, "dopants": {"Ge": {"effective_coordination_number": 4.2, "oxygen_bond_angstrom": 1.765, "share_of_its_oxygens_on_Si": 0.11, "share_of_its_oxygens_on_Hf": 0.7}}, "Si_O_Si_bridges": 46, "oxygens_on_one_Si": 4, "O_O_bonds": 0}, "structure_from_the_learned_potentials": {"cell_angstrom": [10.5, 10.5, 29.0], "elements": "Si Si O O O O Si Si O Si Si Si O O Si O O O O O Si Si Si O Si Si O O Si Si O Si O O O O O Si Si O O O O O O O O O O O Si O Si O O O Si O O O Si O O O O O O O O Si Si O O O O O O O O Hf Hf O Hf Hf O O Hf O O Hf Hf O O O Hf O O O O O O O Hf O O Hf Hf Hf Hf O O Hf Hf O O O Hf Hf O O O O O O Hf O O Hf Hf O O O O Hf O O Hf O O O Hf O Hf O Ge O O Ge Ge O Ge O O O O O Ge Ge O Ge O O O O O Ge O O", "tags": "010100010111011111010101011000001110111100011011101101011010000110011010122222112222222112211212121211111112222112212221112122121212211111221111111111111111111111111111", "positions_angstrom": [[0.085, 1.847, 6.22], [1.135, 8.292, 9.305], [5.733, 1.923, 8.882], [1.174, 2.55, 11.038], [9.48, 2.924, 5.588], [9.494, 8.159, 6.16], [8.336, 3.964, 6.215], [0.283, 0.081, 13.583], [6.788, 7.422, 5.93], [2.798, 2.58, 11.085], [6.844, 2.006, 10.056], [2.617, 10.035, 11.585], [6.843, 3.628, 5.641], [3.417, 6.325, 11.356], [4.419, 7.595, 11.206], [3.151, 3.74, 12.202], [5.806, 7.192, 11.92], [7.59, 0.508, 15.783], [8.656, 5.58, 6.111], [8.206, 7.649, 12.784], [0.212, 9.227, 6.511], [0.164, 3.834, 11.063], [4.4, 2.756, 8.487], [9.392, 3.671, 12.036], [8.275, 7.118, 6.592], [8.698, 7.535, 9.725], [1.723, 9.33, 10.411], [4.267, 8.167, 5.148], [3.259, 9.254, 5.899], [3.869, 7.798, 8.267], [1.657, 8.867, 5.787], [5.261, 3.991, 5.902], [7.4, 2.391, 13.16], [7.993, 6.332, 10.567], [0.304, 9.993, 15.086], [4.216, 2.88, 5.277], [3.812, 8.955, 11.877], [6.527, 1.035, 12.847], [7.286, 6.552, 12.016], [3.542, 3.191, 9.769], [1.594, 2.156, 5.671], [10.28, 0.24, 6.024], [2.362, 7.375, 8.695], [4.723, 7.899, 9.636], [1.722, 10.323, 12.885], [8.092, 7.309, 8.212], [8.351, 1.676, 9.479], [3.244, 1.016, 11.218], [7.02, 3.456, 10.791], [3.715, 9.208, 7.469], [7.79, 3.677, 12.223], [8.269, 8.923, 10.552], [5.203, 6.975, 5.827], [7.256, 5.118, 12.767], [8.313, 3.641, 7.796], [7.242, 10.065, 13.017], [8.357, 9.157, 12.196], [0.012, 2.103, 7.821], [10.336, 7.426, 9.797], [4.516, 6.73, 7.267], [3.172, 1.799, 5.948], [5.078, 5.465, 5.202], [3.427, 1.845, 7.559], [1.057, 5.12, 11.489], [10.034, 3.882, 9.592], [3.462, 0.288, 5.391], [4.916, 3.97, 7.514], [5.209, 1.088, 13.794], [6.296, 1.028, 11.23], [9.313, 2.744, 8.69], [2.52, 5.269, 12.205], [0.502, 9.185, 8.129], [9.71, 2.236, 16.379], [4.431, 4.178, 22.039], [1.955, 2.422, 23.797], [4.764, 5.927, 23.85], [10.014, 2.42, 23.851], [1.955, 5.925, 23.797], [5.223, 7.398, 18.414], [1.91, 9.919, 16.236], [3.321, 9.424, 22.324], [7.204, 9.426, 23.795], [5.909, 7.673, 23.425], [0.657, 4.17, 23.426], [4.431, 0.675, 22.04], [1.903, 7.675, 21.838], [0.656, 7.671, 23.425], [10.298, 7.666, 18.382], [9.208, 4.322, 14.591], [0.66, 0.67, 23.426], [8.572, 9.423, 22.323], [0.335, 1.949, 19.906], [8.518, 6.211, 20.181], [9.684, 0.672, 22.038], [4.023, 2.494, 18.322], [7.154, 7.671, 21.838], [2.886, 2.461, 20.122], [1.955, 9.423, 23.797], [5.063, 1.93, 16.708], [7.205, 5.926, 23.798], [7.785, 8.593, 17.875], [0.505, 9.412, 20.12], [7.623, 4.11, 19.42], [5.537, 2.123, 19.487], [5.842, 9.535, 19.676], [1.632, 7.747, 19.654], [1.075, 3.736, 19.892], [3.32, 5.927, 22.324], [5.906, 0.673, 23.426], [4.763, 9.424, 23.85], [7.201, 2.423, 23.795], [4.277, 9.285, 18.402], [9.589, 9.532, 18.628], [10.014, 5.921, 23.848], [1.904, 4.174, 21.84], [2.496, 8.42, 17.905], [8.57, 2.421, 22.325], [8.571, 5.922, 22.323], [4.761, 2.427, 23.852], [8.306, 9.363, 20.233], [3.091, 9.351, 20.21], [7.7, 7.416, 15.376], [9.681, 4.169, 22.04], [8.128, 2.392, 20.31], [3.321, 2.426, 22.323], [7.153, 0.673, 21.839], [9.639, 4.163, 19.119], [5.906, 4.175, 23.427], [8.289, 5.609, 15.851], [7.151, 4.175, 21.841], [2.306, 5.908, 13.672], [1.904, 0.676, 21.839], [9.682, 7.672, 22.036], [7.028, 7.658, 19.61], [6.089, 5.553, 19.844], [3.258, 6.112, 20.004], [6.954, 0.774, 19.842], [1.969, 3.644, 18.018], [4.432, 7.676, 22.037], [10.014, 9.421, 23.85], [1.697, 0.557, 19.694], [0.79, 5.856, 19.67], [7.008, 9.114, 16.117], [4.065, 3.57, 14.932], [4.62, 5.849, 18.966], [8.302, 0.647, 18.307], [10.277, 5.41, 16.902], [4.994, 4.749, 15.824], [9.731, 5.95, 18.672], [3.21, 0.611, 18.187], [4.318, 1.804, 15.134], [4.596, 4.568, 17.688], [2.594, 8.404, 15.124], [4.67, 6.366, 15.231], [7.396, 3.095, 17.707], [2.844, 0.921, 15.37], [2.955, 6.75, 15.058], [1.312, 4.567, 16.64], [5.16, 9.432, 16.616], [8.139, 1.74, 16.91], [10.4, 1.67, 13.638], [1.282, 3.542, 15.244], [9.76, 9.821, 12.583], [8.021, 5.85, 17.883], [2.443, 5.871, 16.5], [10.187, 2.917, 14.833], [0.667, 0.009, 17.817], [6.664, 4.566, 15.633]]}, "structure_after_r2SCAN": {"cell_angstrom": [10.5, 10.5, 29.0], "elements": "Si Si O O O O Si Si O Si Si Si O O Si O O O O O Si Si Si O Si Si O O Si Si O Si O O O O O Si Si O O O O O O O O O O O Si O Si O O O Si O O O Si O O O O O O O O Si Si O O O O O O O O Hf Hf O Hf Hf O O Hf O O Hf Hf O O O Hf O O O O O O O Hf O O Hf Hf Hf Hf O O Hf Hf O O O Hf Hf O O O O O O Hf O O Hf Hf O O O O Hf O O Hf O O O Hf O Hf O Ge O O Ge Ge O Ge O O O O O Ge Ge O Ge O O O O O Ge O O", "tags": "010100010111011111010101011000001110111100011011101101011010000110011010122222112222222112211212121211111112222112212221112122121212211111221111111111111111111111111111", "positions_angstrom": [[0.085, 1.847, 6.22], [1.129, 8.252, 9.285], [5.733, 1.923, 8.882], [1.217, 2.372, 11.047], [9.48, 2.924, 5.588], [9.494, 8.159, 6.16], [8.336, 3.964, 6.215], [0.517, -0.573, 13.678], [6.788, 7.422, 5.93], [2.841, 2.407, 11.081], [6.872, 1.913, 10.022], [2.729, 9.848, 11.567], [6.843, 3.628, 5.641], [3.305, 6.17, 11.387], [4.403, 7.354, 11.179], [3.238, 3.517, 12.223], [5.746, 6.784, 11.847], [8.107, -0.508, 16.054], [8.656, 5.58, 6.111], [7.968, 7.536, 12.882], [0.212, 9.227, 6.511], [0.186, 3.631, 11.147], [4.4, 2.756, 8.487], [9.422, 3.334, 12.094], [8.275, 7.118, 6.592], [8.759, 7.395, 9.713], [1.731, 9.238, 10.429], [4.267, 8.167, 5.148], [3.259, 9.254, 5.899], [3.869, 7.798, 8.267], [1.657, 8.867, 5.787], [5.261, 3.991, 5.902], [7.305, 2.256, 13.183], [8.074, 6.214, 10.604], [0.728, 9.342, 15.165], [4.216, 2.88, 5.277], [3.915, 8.763, 11.828], [6.704, 0.811, 12.738], [7.282, 6.344, 12.03], [3.532, 3.111, 9.782], [1.594, 2.156, 5.671], [10.28, 0.24, 6.024], [2.362, 7.375, 8.695], [4.726, 7.746, 9.632], [1.946, 10.011, 12.95], [8.092, 7.309, 8.212], [8.362, 1.617, 9.404], [3.3, 0.848, 11.202], [7.049, 3.329, 10.814], [3.715, 9.208, 7.469], [7.824, 3.48, 12.251], [8.449, 8.758, 10.597], [5.203, 6.975, 5.827], [7.405, 4.937, 12.816], [8.313, 3.641, 7.796], [7.773, 10.124, 12.877], [8.571, 8.891, 12.232], [0.012, 2.103, 7.821], [10.392, 7.276, 9.708], [4.516, 6.73, 7.267], [3.172, 1.799, 5.948], [5.078, 5.465, 5.202], [3.427, 1.845, 7.559], [1.058, 4.881, 11.713], [10.043, 3.802, 9.68], [3.462, 0.288, 5.391], [4.916, 3.97, 7.514], [5.426, 0.502, 13.679], [6.385, 0.848, 11.144], [9.313, 2.744, 8.69], [2.582, 5.026, 12.298], [0.502, 9.185, 8.129], [10.124, 1.358, 16.579], [5.088, 2.935, 22.298], [2.611, 1.179, 24.056], [5.42, 4.684, 24.11], [10.67, 1.177, 24.11], [2.611, 4.682, 24.056], [5.881, 6.147, 18.625], [2.316, 9.266, 16.333], [3.977, 8.181, 22.583], [7.86, 8.183, 24.054], [6.565, 6.43, 23.684], [1.314, 2.927, 23.685], [5.088, -0.568, 22.299], [2.56, 6.432, 22.097], [1.313, 6.428, 23.684], [10.911, 6.465, 18.702], [9.503, 3.496, 14.772], [1.316, -0.572, 23.686], [9.228, 8.18, 22.583], [0.982, 0.773, 20.248], [9.165, 4.929, 20.487], [10.34, -0.571, 22.298], [4.654, 1.2, 18.405], [7.81, 6.428, 22.097], [3.55, 1.285, 20.253], [2.611, 8.18, 24.056], [5.536, 0.98, 16.654], [7.862, 4.683, 24.057], [8.413, 7.488, 18.085], [1.144, 8.249, 20.342], [8.276, 2.914, 19.772], [6.038, 0.361, 19.431], [6.486, 8.143, 19.963], [2.24, 6.507, 19.969], [1.75, 2.538, 20.086], [3.976, 4.684, 22.583], [6.563, -0.57, 23.685], [5.419, 8.18, 24.11], [7.858, 1.18, 24.055], [4.879, 8.056, 18.679], [10.216, 8.333, 18.87], [10.671, 4.678, 24.108], [2.56, 2.931, 22.1], [3.291, 6.897, 18.38], [9.227, 1.178, 22.584], [9.227, 4.679, 22.582], [5.417, 1.184, 24.111], [8.957, 8.142, 20.471], [3.731, 8.27, 20.474], [8.343, 6.457, 15.528], [10.338, 2.926, 22.299], [8.626, 1.14, 20.564], [3.977, 1.183, 22.583], [7.81, -0.57, 22.098], [10.25, 2.932, 19.318], [6.562, 2.932, 23.686], [8.739, 4.682, 16.163], [7.808, 2.932, 22.1], [2.574, 5.511, 13.839], [2.56, -0.567, 22.098], [10.338, 6.43, 22.296], [7.68, 6.372, 19.783], [6.683, 4.292, 20.094], [3.886, 4.845, 20.344], [7.617, -0.608, 20.092], [2.441, 2.442, 18.11], [5.089, 6.432, 22.296], [10.67, 8.178, 24.11], [2.329, -0.63, 19.942], [1.397, 4.617, 19.929], [7.607, 8.088, 16.376], [4.445, 2.851, 15.078], [5.204, 4.653, 19.24], [8.975, -0.483, 18.542], [10.774, 4.302, 17.14], [5.341, 3.936, 16.113], [10.342, 4.74, 18.933], [3.696, -0.618, 18.226], [4.691, 1.101, 15.142], [5.009, 3.456, 17.922], [2.981, 7.567, 15.661], [5.043, 5.563, 15.493], [7.832, 1.982, 18.044], [3.243, 0.218, 15.444], [3.322, 5.919, 15.357], [1.785, 3.433, 16.79], [5.792, 8.314, 16.927], [8.656, 0.68, 17.219], [10.359, 0.919, 13.722], [1.6, 2.594, 15.276], [10.09, 9.003, 12.73], [8.592, 4.863, 18.232], [2.897, 4.757, 16.609], [10.439, 2.077, 14.998], [1.221, -1.119, 18.038], [7.03, 3.785, 16.034]]}, "run_times": ["melt and quench of 2 cells with the learned potential PET-MAD, 64 runs (168 atoms): 2,081 to 5,471 s each on 4 vCPUs (AMD EPYC, Intel Xeon).", "r²SCAN relaxation, 127 runs (168 atoms): 105 to 749 s each on 16 vCPUs (AMD EPYC, Intel Xeon).", "HSE06 single point, 4 runs (168 atoms): 431 to 1,491 s each on 16 vCPUs (AMD EPYC, Intel Xeon)."]}